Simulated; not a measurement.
{"formula": "La2Pd3InGe4", "space_group": "P-4m2", "property": "relaxed structure and formation energy", "method": {"name": "r²SCAN", "program": "dft", "known_error": "On alloys and other crystals with few anions or none in our tests, it missed measured formation enthalpies by 0.05 eV per atom and volumes by 1.5% on average. Its competing phases and elements may have used any of our builds. Put on one zero, their energies agreed within 0.13 meV per atom in nine of ten, but about one magnetic run in fifty ended in another state."}, "notes": ["A learned potential took the relaxation's first steps, and DFT finished it. No distortion of lower symmetry was looked for, except any that an order of spins or orbitals brings, so the crystal may be unstable against one.", "The hull is built from a list of measured and predicted phases of these elements, in the same method. Most of those were relaxed by a learned potential and then loosely by DFT, which in a few left the potential's cell as it was.", "In our tests the cohesive energies of 22 transition metals missed by 0.4 eV per atom on average, and a compound carries its elements' errors in proportion.", "The states at the Fermi level are averaged over about 0.1 eV.", "A label such as Pd1 counts that element's sites, in the structure's order.", "Our list of phases has no other structure of this formula, so none was compared."], "values": {"formation_energy_eV_per_atom": -0.81, "energy_above_hull_meV_per_atom": 20, "cohesive_energy_eV_per_atom": 4.62, "band_gap_eV": 0.0, "states_at_fermi_level_per_eV_per_atom": 0.34, "unenhanced_sommerfeld_coefficient_mJ_per_K2_per_mol_of_atoms": 0.81, "density_g_per_cm3": 8.18, "volume_Å3_per_atom": 20.35, "magnetic_order": "none", "dimensions_of_bonding": 3, "is_polar": false, "nearest_neighbours_Å": {"Pd–Ge": 2.46, "In–Ge": 2.71, "La–Ge": 3.31}, "neighbours": {"La": "8 Ge (4 at 3.31 and 4 at 3.34 Å), 6 Pd (4 at 3.32 and 2 at 3.57 Å) and 2 In at 3.57 Å", "Pd1": "4 Ge at 2.71 Å, 4 In at 3.08 Å and 4 La at 3.57 Å", "Pd2": "5 Ge (1 at 2.46 and 4 at 2.53 Å) and 4 La at 3.32 Å", "In": "4 Ge at 2.71 Å, 4 Pd at 3.08 Å and 4 La at 3.57 Å", "Ge1 and Ge2": "4 Pd at 2.53 Å, 4 Ge at 3.08 Å and 4 La at 3.34 Å", "Ge3": "3 Pd (1 at 2.46 and 2 at 2.71 Å), 2 In at 2.71 Å and 4 La at 3.31 Å"}, "lowest_mixture_of_other_formulas": [{"formula": "LaPdGe2", "space_group": "Cmcm", "share_of_atoms": 0.667, "formation_energy_eV_per_atom": -0.885, "structure_is_by_analogy": true}, {"formula": "Pd2In3", "space_group": "P-3m1", "share_of_atoms": 0.167, "formation_energy_eV_per_atom": -0.556, "structure_is_from": "the Materials Project"}, {"formula": "LaPd2Ge2", "space_group": "I4/mmm", "share_of_atoms": 0.167, "formation_energy_eV_per_atom": -0.886, "structure_is_from": "the Materials Project"}], "energy_above_that_mixture_meV_per_atom": 20}, "structure": {"cell": {"a": 4.358, "c": 10.717}, "sites": [["La", "2g", 0, 0.5, 0.2643], ["Pd", "1a", 0, 0, 0], ["Pd", "2g", 0, 0.5, 0.6193], ["In", "1b", 0.5, 0.5, 0], ["Ge", "1c", 0.5, 0.5, 0.5], ["Ge", "1d", 0, 0, 0.5], ["Ge", "2g", 0, 0.5, 0.8493]], "relaxed_in": "r²SCAN", "before_relaxation": {"source": "a calculated one from the Alexandria database", "space_group": "P-4m2", "cell": {"a": 4.366, "c": 10.844}, "sites": [["La", "2g", 0, 0.5, 0.2635], ["Pd", "1a", 0, 0, 0], ["Pd", "2g", 0, 0.5, 0.6219], ["In", "1b", 0.5, 0.5, 0], ["Ge", "1c", 0.5, 0.5, 0.5], ["Ge", "1d", 0, 0, 0.5], ["Ge", "2g", 0, 0.5, 0.8494]]}}, "notes_on_the_results": {"notes": ["The formation energy is relative to double hcp La, fcc Pd (ferromagnetic in r²SCAN, unlike the real metal; the moments lower that metal by about 10 meV per Pd atom), tetragonal In and diamond Ge.", "No lower state came from starting with parallel spins."]}, "run_times": {"relaxation_and_ground_state": ["The learned potential PET-MAD, first guess at the structure, which DFT may not use (10 atoms): 13 s on 4 vCPUs (AMD EPYC).", "r²SCAN single point, 5 runs (10 atoms): from 16 s (192 k-points, light settings) to 31 s (432 k-points) on 4 vCPUs (AMD EPYC), summing to 1.9 min.", "r²SCAN relaxation (10 atoms, 196 k-points, 5 steps): 13 s on 16 vCPUs (AMD EPYC).", "r²SCAN single point with band energies (10 atoms, 256 k-points, bands at 121 k-points): 16 s on 16 vCPUs (AMD EPYC).", "Together these used 16 vCPU-minutes."]}}